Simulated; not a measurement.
{"formula": "Sc2PtAg", "space_group": "P4/mmm", "property": "relaxed structure and formation energy", "method": {"name": "r²SCAN", "program": "dft", "known_error": "On alloys and other crystals with few anions or none in our tests, it missed measured formation enthalpies by 0.05 eV per atom and volumes by 1.5% on average. Its competing phases and elements may have used any of our builds. Put on one zero, their energies agreed within 0.13 meV per atom in nine of ten, but about one magnetic run in fifty ended in another state."}, "notes": ["A learned potential took the relaxation's first steps, and DFT finished it. No distortion of lower symmetry was looked for, except any that an order of spins or orbitals brings, so the crystal may be unstable against one.", "The values with spin–orbit coupling rest on a further run, with no atom moved. All the others leave it out.", "The hull is built from a list of measured and predicted phases of these elements, in the same method. Most of those were relaxed by a learned potential and then loosely by DFT, which in a few left the potential's cell as it was.", "In our tests the cohesive energies of 22 transition metals missed by 0.4 eV per atom on average, and a compound carries its elements' errors in proportion.", "The states at the Fermi level are averaged over about 0.1 eV.", "The formation energy is relative to hcp Sc (ferromagnetic in r²SCAN, unlike the real metal; the moments lower that metal by about 40 meV per Sc atom), fcc Pt and fcc Ag."], "values": {"formation_energy_eV_per_atom": -0.796, "energy_above_hull_meV_per_atom": 37, "cohesive_energy_eV_per_atom": 4.95, "band_gap_eV": 0.0, "states_at_fermi_level_per_eV_per_atom": 0.65, "unenhanced_sommerfeld_coefficient_mJ_per_K2_per_mol_of_atoms": 1.53, "density_g_per_cm3": 8.77, "volume_Å3_per_atom": 18.6, "magnetic_order": "none", "formation_energy_with_spin_orbit_eV_per_atom": -0.789, "band_gap_with_spin_orbit_eV": 0.0, "states_at_fermi_level_with_spin_orbit_per_eV_per_atom": 0.59, "dimensions_of_bonding": 3, "is_polar": false, "nearest_neighbours_Å": {"Sc–Ag": 2.89, "Sc–Pt": 2.89}, "neighbours": {"Sc": "4 Pt at 2.89 Å, 4 Ag at 2.89 Å and 6 Sc (4 at 3.33 and 2 at 3.36 Å)", "Pt": "8 Sc at 2.89 Å, 4 Ag at 3.33 Å and 2 Pt at 3.36 Å", "Ag": "8 Sc at 2.89 Å, 4 Pt at 3.33 Å and 2 Ag at 3.36 Å"}, "lowest_mixture_of_other_formulas": [{"formula": "Sc3Pt2", "space_group": "P-3m1", "share_of_atoms": 0.625, "formation_energy_eV_per_atom": -1.157, "structure_is_from": "OQMD"}, {"formula": "ScAg2", "space_group": "I4/mmm", "share_of_atoms": 0.375, "formation_energy_eV_per_atom": -0.292, "structure_is_from": "the Materials Project"}], "energy_above_that_mixture_meV_per_atom": 37}, "structure": {"cell": {"a": 4.708, "c": 3.356}, "sites": [["Sc", "2e", 0, 0.5, 0.5], ["Pt", "1a", 0, 0, 0], ["Ag", "1c", 0.5, 0.5, 0]], "relaxed_in": "r²SCAN", "before_relaxation": {"source": "a calculated one from the Alexandria database", "space_group": "P4/mmm", "cell": {"a": 4.754, "c": 3.344}, "sites": [["Sc", "2e", 0, 0.5, 0.5], ["Pt", "1a", 0, 0, 0], ["Ag", "1c", 0.5, 0.5, 0]]}}, "notes_on_the_results": {"notes": ["Another structure of this formula, one from the Materials Project in space group Fm-3m, lies 21 meV per atom below the crystal. That structure has a formation energy of −0.816 eV per atom and 18.6 Å³ per atom, and is listed with 4 atoms in its primitive cell. On its own mesh of k-points, that structure's gap is zero in r²SCAN.", "No lower state came from starting with parallel or opposed spins."]}, "run_times": {"relaxation_and_ground_state": ["The learned potential PET-MAD, first guess at the structure, which DFT may not use (4 atoms): 12 s on 4 vCPUs (AMD EPYC).", "r²SCAN single point, 10 runs: from 7 s (4 atoms, 432 k-points, light settings) to 33 s (8 atoms, 216 k-points, spin-polarised, light settings) on 4 vCPUs (Intel Xeon), summing to 2.7 min.", "r²SCAN relaxation (4 atoms, 504 k-points, 5 steps): 16 s on 4 vCPUs (Intel Xeon).", "r²SCAN relaxation (4 atoms, 2,744 k-points, 5 steps): 11 s on 16 vCPUs (AMD EPYC).", "r²SCAN single point with band energies (4 atoms, 588 k-points, bands at 265 k-points): 18 s on 4 vCPUs (Intel Xeon).", "r²SCAN single point with density of states (4 atoms, 1,728 k-points): 19 s on 4 vCPUs (Intel Xeon).", "r²SCAN+SOC single point with density of states (4 atoms, 1,728 k-points): 12 s on 16 vCPUs (AMD EPYC).", "Together these used 21 vCPU-minutes."]}}